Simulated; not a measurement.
{"material": "amorphous Ga₂O₃", "defect": "interstitial Ag", "method": "These results are calculated by density functional theory, in the hybrid HSE06 unless a key names another functional. The film is modelled by 6 periodic cells, with no surface, which were chosen from 8 for a low energy and a wide gap. First the learned potential PET-MAD-S 1.6 quenched them from the melt at about 50 K/ps, with springs to keep hot anions from pairing. r²SCAN then aged each by keeping whichever of over 100 local disturbances lowered it, and r²SCAN+rVV10 relaxed it to zero stress. Plain r²SCAN then relaxed its atoms once more. Each site is a random hollow of a cell. The film only relaxes about the defect, and isn't melted or annealed with it, so an impurity that was there during growth may be bonded otherwise. The search can move the defect by a bond or more, and to another place at each charge. Our plane-wave PAW DFT code relaxed each charge at fixed volume and spin, first in r²SCAN (500 eV) from distorted starts and from the neighbouring charges' structures, and then in HSE06 (450 eV) from the best of those, at the k-point (¼, ¼, ¼), with Γ too for the band edges. Spin–orbit coupling and zero-point motion are left out. Charged cells have Kumagai and Oba's correction, and vertical levels that of Gake et al., both in our own code, with the film's dielectric constants from perturbation theory in r²SCAN, at Γ in one to three of its cells.", "known_error": "In our tests, mostly on vacancies, H and main-group guests in oxides and nitrides, a site's thermodynamic level in HSE06 moved by 0.05 eV in VASP at the same structures (root mean square), by 0.2 in a cell four times as large, and by 0.2 with 60% more starts, which moved a mean of six sites by 0.1. Most hardly moved, and a few by 1 eV or more. Those starts moved HSE06's vertical levels by 0.4 eV, and formation energies in both HSE06 and r²SCAN by 0.2, apart from two sites in Si₃N₄. Where we compared them, HSE06's gaps of such cells lay from about 1.5 eV under measured ones (SiO₂ and AlN) to about 1 over (Nb₂O₅), so whether a level near an edge is in a real film's gap isn't settled.", "check_against_measurements": "In HSE06, eleven vertical levels in amorphous oxides were 0.9 eV from measured absorption, photoemission and detrapping energies (root mean square), which misses our bar of 0.6, though an absorption also has the attraction that these leave out. The error in a change was 1.2 eV, against 2.1 for predicting none. HSE06's thermodynamic levels in two silicate glasses failed against redox potentials in melts: under 80% of pairs were in order, and changes were worse than predicting none. A melt compensates each charge and these cells don't, and the errors follow the defect's charge, by about 1 eV for each unit.", "definitions": "A level is the Fermi level at which two relaxed charges are equal in energy, whatever barrier lies between them. A vertical level keeps the atoms of its first charge, and has no attraction between electron and hole. Each method's edges are its own highest filled and lowest empty levels of the same cell with nothing added. They can be tail states, and they and the film's own traps can lie on the miscoordinated atoms that a fast quench leaves. U is the level at which a charge gains an electron less that at which it loses one. It is given only at sites where every carrier is on or beside the defect, and the spin on the Ag changes in both steps with no bond between anions made or broken, so its mean needn't be the difference of the mean levels. A carrier counts as spread if under about half of it lies in a sphere of 15 atoms' volume. So small a cell can't hold a shallow, hydrogen-like state. A state with no unpaired electron is spin-restricted. Each method has its own state of each charge, which is the lowest that it found, except that one with a spread carrier has to be 0.7 eV lower to count, and one with a carrier trapped elsewhere 0.5 eV. Charges that weren't tried can be lower, as the film itself can trap further carriers. A bond is any contact within 0.45 Å of the covalent radii's sum that no third atom bridges at over 80°. Formation energies have the Fermi level at the method's own valence edge, and exchange atoms with fcc Ag. They leave out what the glass itself gained, where undoing the defect shows a gain. If the Ag held all the change, its formal valence would be the charge. An atom's spin or share is that in its Voronoi cell.", "charges_tried": ["+3", "+2", "+1", "0", "−1"], "site": "6 of 6", "place_angstrom": [7.19, 2.23, 6.46], "the_host_cells_atoms_by_number_of_bonds_in_r2scan": {"Ga": {"4": 22, "5": 18, "6": 2}, "O": {"2": 3, "3": 56, "4": 4}}, "structure_before_relaxing_made_from_the_r2scan_host": {"lattice_angstrom": [[10.767, -0.296, 0.068], [-0.297, 10.896, -0.041], [0.068, -0.041, 10.843]], "positions_angstrom": {"Ga1": [1.14, 9.29, 4.59], "Ga2": [8.13, 7.17, 9.25], "Ga3": [4.79, 4.86, 0.23], "Ga4": [2.76, 0.01, 2.78], "Ga5": [1.93, 0.48, 8.75], "Ga6": [10.46, 2.01, 8.88], "Ga7": [9.62, 10.47, 2.36], "Ga8": [2.63, 6.65, 9.75], "Ga9": [4.43, 1.13, 6.6], "Ga10": [5.37, 4.27, 3.19], "Ga11": [-0.05, 8.77, 7.74], "Ga12": [5.37, 4.88, 6.39], "Ga13": [1.69, 6.55, 6.71], "Ga14": [8.33, 4.07, 7.97], "Ga15": [5.57, 1.28, 2.25], "Ga16": [6.08, 7.31, 3.98], "Ga17": [6.95, 11.04, 4.67], "Ga18": [4.02, 10.32, 0.0], "Ga19": [9.45, 6.31, 5.85], "Ga20": [8.25, 4.19, 0.0], "Ga21": [6.28, 8.05, 6.69], "Ga22": [5.65, 3.15, 8.64], "Ga23": [2.65, 7.14, 3.75], "Ga24": [8.39, 2.48, 2.87], "Ga25": [3.41, 2.12, 11.18], "Ga26": [9.33, 2.96, 5.45], "Ga27": [10.01, 5.32, 2.82], "Ga28": [4.48, 9.49, 4.92], "Ga29": [5.53, 7.92, 10.11], "Ga30": [7.33, 6.42, 1.52], "Ga31": [8.85, 9.33, 5.57], "Ga32": [0.51, 1.8, 3.92], "Ga33": [7.67, 0.89, 7.79], "Ga34": [1.18, 8.7, 1.13], "Ga35": [2.63, 3.78, 7.97], "Ga36": [0.85, 4.3, 10.81], "Ga37": [6.8, 9.46, 1.71], "Ga38": [7.45, 1.35, 10.71], "Ga39": [3.2, 9.1, 7.88], "Ga40": [9.34, 10.01, 10.29], "Ga41": [2.76, 3.79, 5.13], "Ga42": [2.18, 4.18, 2.38], "O43": [0.66, 10.89, 3.37], "O44": [6.39, 8.95, 4.95], "O45": [4.17, 9.08, 9.45], "O46": [4.62, 4.16, 4.86], "O47": [1.85, 3.05, 0.83], "O48": [8.11, 0.2, 9.44], "O49": [8.92, 5.49, 1.32], "O50": [6.5, -0.11, 2.95], "O51": [2.04, 2.83, 3.69], "O52": [9.03, 2.27, 7.66], "O53": [2.38, 5.37, 3.85], "O54": [0.07, 2.28, 5.57], "O55": [6.5, 7.65, 8.47], "O56": [3.31, 2.58, 6.48], "O57": [-0.04, 7.01, 7.15], "O58": [5.67, 0.92, 0.41], "O59": [4.03, 4.42, 1.88], "O60": [1.33, 8.23, 2.96], "O61": [5.92, 6.48, 5.75], "O62": [3.74, 1.43, 2.11], "O63": [6.7, 3.9, 7.17], "O64": [8.67, 10.06, 3.92], "O65": [8.17, 10.5, 0.97], "O66": [7.73, 10.59, 6.42], "O67": [5.39, 0.42, 5.21], "O68": [0.04, 0.58, 9.38], "O69": [8.01, 1.86, 4.66], "O70": [8.22, 2.55, 1.02], "O71": [10.43, 9.47, 0.98], "O72": [10.1, 3.4, 10.07], "O73": [6.35, 2.79, 2.83], "O74": [1.39, 9.46, 8.58], "O75": [2.65, 9.86, 1.26], "O76": [4.5, 3.23, 10.19], "O77": [6.45, 5.7, 3.11], "O78": [9.35, 8.56, 9.07], "O79": [8.32, 7.74, 6.36], "O80": [4.35, 6.46, 10.46], "O81": [1.32, 7.36, -0.02], "O82": [1.92, 4.76, 6.51], "O83": [9.19, 4.58, 6.39], "O84": [7.26, 7.95, 2.61], "O85": [0.71, 5.12, 1.68], "O86": [3.22, 0.03, 7.41], "O87": [4.56, 8.86, 6.66], "O88": [2.82, 10.2, 4.4], "O89": [4.4, 4.49, 7.96], "O90": [2.01, 4.9, 9.48], "O91": [1.53, 2.37, 8.52], "O92": [10.02, 1.42, 2.63], "O93": [5.3, 9.14, 0.75], "O94": [4.32, 7.93, 3.7], "O95": [5.84, 1.42, 7.87], "O96": [7.25, 7.6, 0.01], "O97": [9.37, 3.82, 3.69], "O98": [3.19, 0.66, 10.14], "O99": [7.31, 2.98, 9.57], "O100": [10.65, 9.31, 6.05], "O101": [2.78, 7.21, 8.01], "O102": [6.56, 5.01, 0.49], "O103": [8.53, 5.39, 9.23], "O104": [2.04, 7.79, 5.41], "O105": [9.96, 6.56, 4.15], "Ag106": [7.19, 2.23, 6.46]}}, "gap_in_hse06_ev": 3.7, "gap_in_r2scan_ev": 2.48, "levels": [{"charges": "+3/+2", "above_valence_edge_in_hse06_ev": 0.41, "below_conduction_edge_in_hse06_ev": 3.28, "above_valence_edge_in_r2scan_ev": -0.29}, {"charges": "+2/+1", "above_valence_edge_in_hse06_ev": 0.78, "below_conduction_edge_in_hse06_ev": 2.92, "above_valence_edge_in_r2scan_ev": 0.15}, {"charges": "+1/0", "above_valence_edge_in_hse06_ev": null, "below_conduction_edge_in_hse06_ev": null, "notes_on_hse06": ["Here there is no value, as a carrier is spread over the cell at charge 0."]}, {"charges": "0/−1", "above_valence_edge_in_hse06_ev": null, "below_conduction_edge_in_hse06_ev": null, "notes_on_hse06": ["Here there is no value, as a carrier is spread over the cell at charge 0 and −1."]}], "vertical_levels": [{"from_charge": "+3", "to_charge": "+2", "above_valence_edge_in_hse06_ev": 1.98, "below_conduction_edge_in_hse06_ev": 1.71}, {"from_charge": "+2", "to_charge": "+1", "above_valence_edge_in_hse06_ev": 2.26, "below_conduction_edge_in_hse06_ev": 1.43}, {"from_charge": "+1", "to_charge": "+2", "above_valence_edge_in_hse06_ev": -0.47, "below_conduction_edge_in_hse06_ev": 4.16, "notes_on_hse06": ["Here it lies within the valence band."]}], "u_by_charge_in_hse06_ev": {"+2": 0.36}, "states_in_hse06": [{"charge": "+3", "unpaired_electrons": 0, "carriers": "on or beside the defect", "lowest_of_the_charges_tried_at_fermi_levels": "below 0.41 eV", "formation_energy_in_r2scan_ev": -0.22, "correction_included_in_hse06_ev": 2.34, "bonds_of_the_added_Ag": "O at 1.95, O at 1.95, O at 1.97, O at 2.03 Å", "other_minima": [{"uncorrected_energy_over_this_in_hse06_ev": 0.43, "unpaired_electrons": 2, "carriers": "some trapped elsewhere in the film"}], "unpaired_electrons_tried_in_either_method": [0, 2], "starts": {"HSE06": 2, "r²SCAN": 23}, "largest_force_ev_per_angstrom": 0.008, "relaxed_positions_of_atoms_that_moved_over_0.15_angstrom": {"Ga3": [4.79, 4.8, 0.08], "Ga10": [4.76, 4.79, 3.18], "Ga12": [5.23, 5.05, 6.43], "Ga17": [6.98, 10.86, 4.68], "Ga23": [2.74, 7.31, 3.61], "Ga24": [8.45, 2.53, 2.74], "Ga26": [9.5, 2.96, 5.54], "Ga32": [0.52, 1.82, 3.67], "Ga35": [2.71, 3.83, 8.16], "Ga38": [7.52, 1.07, 10.89], "Ga41": [2.07, 3.16, 5.54], "O46": [4.84, 4.06, 4.87], "O53": [3.03, 5.54, 3.41], "O54": [0.32, 2.33, 5.45], "O56": [3.43, 2.55, 6.58], "O59": [4.05, 4.05, 1.65], "O63": [6.65, 3.81, 6.82], "O69": [8.08, 1.87, 4.84], "O70": [8.07, 2.58, 0.94], "O73": [6.47, 2.75, 3.02], "O76": [4.39, 3.18, 10.04], "O77": [6.19, 5.82, 2.98], "O94": [4.38, 8.14, 3.63], "O99": [7.33, 3.12, 9.32], "O104": [2.08, 7.68, 5.32], "Ag106": [6.5, 3.03, 4.95]}}, {"charge": "+2", "unpaired_electrons": 1, "carriers": "on or beside the defect", "lowest_of_the_charges_tried_at_fermi_levels": "above 0.41 eV and below 0.78 eV", "formation_energy_in_r2scan_ev": -0.51, "correction_included_in_hse06_ev": 1.25, "bonds_of_the_added_Ag": "O at 2.09, O at 2.11, O at 2.17, O at 2.21 Å", "atoms_with_most_spin": [{"atom": "Ag106", "spin": 0.47}, {"atom": "O73", "spin": 0.17, "from_the_added_atom_angstrom": 2.1, "bonds": "Ga at 1.82, Ga at 1.86, Ag at 2.11 Å"}, {"atom": "O69", "spin": 0.15, "from_the_added_atom_angstrom": 2.1, "bonds": "Ga at 1.98, Ga at 2.02, Ga at 2.02, Ag at 2.09 Å"}, {"atom": "O46", "spin": 0.11, "from_the_added_atom_angstrom": 2.2, "bonds": "Ga at 1.91, Ga at 1.94, Ga at 1.96, Ag at 2.17 Å"}], "unpaired_electrons_tried_in_either_method": [1], "starts": {"HSE06": 1, "r²SCAN": 17}, "largest_force_ev_per_angstrom": 0.018, "relaxed_positions_of_atoms_that_moved_over_0.15_angstrom": {"Ga10": [5.22, 4.45, 3.09], "Ga12": [5.29, 5.1, 6.54], "Ga17": [6.98, 10.88, 4.63], "Ga24": [8.64, 2.42, 2.8], "Ga26": [9.5, 3.01, 5.46], "O70": [8.06, 2.57, 1.1], "O73": [6.14, 2.84, 3.01], "Ag106": [6.35, 2.9, 5.11]}}, {"charge": "+1", "unpaired_electrons": 0, "carriers": "on or beside the defect", "lowest_of_the_charges_tried_at_fermi_levels": "above 0.78 eV", "formation_energy_in_r2scan_ev": -0.36, "correction_included_in_hse06_ev": 0.46, "bonds_of_the_added_Ag": "O at 2.22, O at 2.30, O at 2.44, O at 2.49, O at 2.52, Ga at 2.85 Å", "unpaired_electrons_tried_in_either_method": [0, 2], "starts": {"HSE06": 1, "r²SCAN": 12}, "largest_force_ev_per_angstrom": 0.022, "relaxed_positions_of_atoms_that_moved_over_0.15_angstrom": {"Ga12": [5.24, 5.08, 6.5], "Ga17": [6.99, 10.89, 4.62], "O46": [4.59, 4.31, 4.9], "O63": [6.63, 4.1, 7.28], "O69": [8.15, 1.74, 4.59], "Ag106": [6.38, 2.75, 5.44]}}, {"charge": "0", "unpaired_electrons": 1, "carriers": "some spread over the cell", "bonds_of_the_added_Ag": "O at 2.23, O at 2.31, O at 2.45, O at 2.50, O at 2.52, Ga at 2.85 Å", "atoms_with_most_spin": [{"atom": "Ga33", "spin": 0.03, "from_the_added_atom_angstrom": 3.3, "bonds": "O at 1.82, O at 1.84, O at 1.93, O at 1.96 Å"}], "unpaired_electrons_tried_in_either_method": [1], "starts": {"HSE06": 2, "r²SCAN": 10}, "largest_force_ev_per_angstrom": 0.02, "relaxed_positions_of_atoms_that_moved_over_0.15_angstrom": {"Ga12": [5.24, 5.09, 6.5], "Ga17": [6.99, 10.89, 4.62], "O46": [4.58, 4.32, 4.9], "O63": [6.63, 4.12, 7.3], "O69": [8.16, 1.73, 4.58], "Ag106": [6.38, 2.75, 5.45]}}, {"charge": "−1", "unpaired_electrons": 0, "carriers": "some spread over the cell", "bonds_of_the_added_Ag": "O at 2.24, O at 2.34, O at 2.47, O at 2.51, O at 2.53, Ga at 2.84 Å", "unpaired_electrons_tried_in_either_method": [0], "starts": {"HSE06": 2, "r²SCAN": 11}, "largest_force_ev_per_angstrom": 0.023, "relaxed_positions_of_atoms_that_moved_over_0.15_angstrom": {"Ga12": [5.24, 5.09, 6.51], "Ga17": [6.98, 10.89, 4.62], "Ga24": [8.53, 2.41, 2.83], "O46": [4.57, 4.33, 4.91], "O63": [6.63, 4.14, 7.32], "O69": [8.16, 1.72, 4.57], "O73": [6.28, 2.82, 2.96], "Ag106": [6.38, 2.75, 5.46]}}]}